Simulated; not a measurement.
{"formula": "HgZnSe2", "space_group": "P-4m2", "property": "Seebeck coefficient against doping and temperature", "of": {"carriers": "holes"}, "method": {"name": "Boltzmann equation at a constant relaxation time, on HSE06's bands with spin–orbit coupling, as our own script fitted them to its levels and r²SCAN's", "program": "The DFT code and BoltzTraP2 26.3.1", "known_error": "In our tests on 16 doped crystals with gaps under 1 eV in r²SCAN, it missed 66 measured coefficients by 20 μV/K in the median, and nine in ten by under 70."}, "notes": ["BoltzTraP2 interpolated the bands from 141 k-points that symmetry leaves distinct, and misses further points near the edges by about 1 meV.", "Each mass is that of one parabolic band with as many holes and the same conductivity or Seebeck coefficient.", "The values without an axis are for grains of all orientations side by side.", "While one sign of carrier conducts, the coefficient depends on how the relaxation time changes with energy, and not on its length. The second set of values has scattering in proportion to the density of states, which in doped crystals missed measurements by more, nearly always falling short, and sometimes had the wrong sign.", "Doping only moves the Fermi level in the static crystal's bands, which is crude at 10²¹ per cm³. Phonon drag and polarons are left out, and whether the crystal can be so doped or so heated isn't calculated."], "caution": "Some of these results are doubtful; see the notes after them.", "values": {"net_doping_per_cm3": [1e+18, 1e+19, 1e+20, 1e+21], "seebeck_coefficient_microvolt_per_K": {"300 K": [387, 222, 117, 39], "600 K": [557, 364, 198, 79], "900 K": [552, 443, 259, 116]}, "seebeck_coefficient_with_scattering_by_density_of_states_microvolt_per_K": {"300 K": [256, 87, 48, 9], "600 K": [406, 220, 96, 25], "900 K": [-219, 289, 146, 44]}, "seebeck_coefficient_by_axis_microvolt_per_K": {"a": {"300 K": [375, 211, 114, 37], "600 K": [549, 358, 195, 75], "900 K": [548, 438, 256, 114]}, "c": {"300 K": [436, 258, 122, 45], "600 K": [577, 382, 205, 87], "900 K": [563, 455, 268, 122]}}, "conductivity_over_relaxation_time_1e18_per_ohm_m_s": {"300 K": [0.061, 0.52, 4.0, 35], "600 K": [0.043, 0.43, 3.9, 34], "900 K": [0.042, 0.39, 3.7, 32]}, "conductivity_over_relaxation_time_by_axis_1e18_per_ohm_m_s": {"a": {"300 K": [0.072, 0.6, 4.3, 36], "600 K": [0.048, 0.47, 4.2, 35], "900 K": [0.045, 0.41, 3.9, 33]}, "c": {"300 K": [0.037, 0.36, 3.5, 31], "600 K": [0.035, 0.35, 3.4, 31], "900 K": [0.036, 0.33, 3.3, 31]}}, "undoped_seebeck_coefficient_microvolt_per_K": {"600 K": -524, "900 K": -348}, "undoped_seebeck_coefficient_with_scattering_by_density_of_states_microvolt_per_K": {"600 K": -672, "900 K": -443}, "undoped_seebeck_coefficient_by_axis_microvolt_per_K": {"a": {"600 K": -518, "900 K": -347}, "c": {"600 K": -537, "900 K": -350}}, "undoped_conductivity_over_relaxation_time_1e18_per_ohm_m_s": {"600 K": 0.0012, "900 K": 0.031}, "undoped_conductivity_over_relaxation_time_by_axis_1e18_per_ohm_m_s": {"a": {"600 K": 0.0013, "900 K": 0.033}, "c": {"600 K": 0.001, "900 K": 0.027}}, "undoped_carriers_of_each_sign_per_cm3": {"600 K": 3400000000000000.0, "900 K": 1e+17}, "fermi_level_below_the_valence_band_top_eV": {"300 K": [-0.04, 0.02, 0.12, 0.36], "600 K": [-0.18, -0.05, 0.09, 0.34], "900 K": [-0.34, -0.16, 0.04, 0.32]}, "conductivity_mass_in_electron_masses": {"300 K": [0.46, 0.54, 0.7, 0.82], "600 K": [0.65, 0.66, 0.72, 0.84], "900 K": [0.73, 0.73, 0.76, 0.87]}, "seebeck_mass_in_electron_masses": {"300 K": [0.44, 0.54, 0.94, 1.3], "600 K": [0.82, 0.85, 1.0, 1.4], "900 K": [1.0, 1.1, 1.1, 1.4]}, "highest_power_factor_over_relaxation_time_1e10_W_per_m_K2_s": {"300 K": 6.0, "600 K": 21, "900 K": 44}, "doping_at_that_power_factor_per_cm3": {"300 K": 2e+20, "600 K": 1e+21, "900 K": 1e+21}, "seebeck_coefficient_at_that_power_factor_microvolt_per_K": {"300 K": 83, "600 K": 79, "900 K": 116}, "with_a_coefficient_of_at_least_100_microvolt_per_K": {"highest_power_factor_over_relaxation_time_1e10_W_per_m_K2_s": {"300 K": 5.8, "600 K": 20}, "doping_at_that_power_factor_per_cm3": {"300 K": 1e+20, "600 K": 6e+20}, "seebeck_coefficient_at_that_power_factor_microvolt_per_K": {"300 K": 100, "600 K": 101}}, "gap_of_these_bands_eV": 0.79}, "structure": {"cell": {"a": 4.135, "c": 5.965}, "sites": [["Hg", "1a", 0, 0, 0], ["Zn", "1c", 0.5, 0.5, 0.5], ["Se", "2g", 0, 0.5, 0.2772]], "relaxed_in": "r²SCAN+rVV10", "starting_structure": "a calculated one from the Open Quantum Materials Database"}, "ground_state": {"method": "r²SCAN+rVV10", "program": "dft", "energy_above_hull_meV_per_atom": 27, "magnetic_order": "none"}, "notes_on_the_results": {"notes": ["The bands are r²SCAN's, corrected by a fit to HSE06's own levels at 58 k-points. Near the edges the fit misses a point that is left out of it by about 4 meV, on average.", "The bands have a gap of 0.79 eV, against a gap of 0.30 eV in r²SCAN with spin–orbit coupling.", "Within 0.3 eV of their top, the valence bands have maxima at Γ (one valley) and at Γ (one valley, 0.12 eV lower).", "The undoped crystal's own electrons and holes change the coefficient by 10 μV/K or more up to 10¹⁸ per cm³ at 900 K, and the second set's often at heavier doping and lower temperature too. Those values hang on the gap, and on giving electrons and holes the same relaxation time.", "The undoped values hang on the gap, and the coefficient above all on the assumption that electrons and holes have the same relaxation time. At 600 K they hold only for a perfect crystal, since a real one's defects can outnumber so few carriers. At 300 K the gap is too wide for the sums to give them.", "The highest power factor is sought among the dopings of 10¹⁷ to 10²¹ per cm³ that give the coefficient the carriers' own sign, and leave the Fermi level within 0.5 eV of the gap. At 600 and 900 K it is still rising at one of those limits. At 300 and 600 K its coefficient is under 100 μV/K in size, so the carriers' own conduction of heat would leave a poor thermoelectric.", "The remaining notes are on the crystal's structure and ground state.", "Another structure of this formula, one from Alexandria in space group I-42d, lies 11 meV per atom below the crystal.", "In r²SCAN+rVV10, a gap as narrow as this crystal's is often half the real one, or less."]}, "run_times": {"this_property": ["r²SCAN single point, 2 runs (4 atoms): 8 s (96 k-points) and 8 s (392 k-points) on 4 vCPUs (AMD EPYC).", "r²SCAN single point with band energies, 3 runs (4 atoms, 216 k-points): from 6 s (bands at 3 k-points) to 12 s (bands at 138 k-points) on 4 vCPUs (AMD EPYC), summing to 25 s.", "r²SCAN+SOC single point with band energies, 6 runs (4 atoms, 245 k-points): from 20 s (bands at 19 k-points) to 56 s (bands at 46 k-points) on 4 vCPUs (Intel Xeon), summing to 4.0 min.", "Gaussian-process model of a hybrid's correction to the bands, 3 runs: 1 to 2 s each on 4 vCPUs (AMD EPYC), summing to 4 s.", "HSE06+SOC single point with band energies, 2 runs (4 atoms, 64 k-points, light settings): 30 s (bands at 24 k-points) and 81 s (bands at 19 k-points) on 16 vCPUs.", "BoltzTraP2, band interpolation and Boltzmann transport (4 atoms, 8 bands, 141 irreducible k-points): 14 s on 4 vCPUs (AMD EPYC).", "BoltzTraP2, band interpolation and search for valleys (4 atoms, 8 bands, 141 irreducible k-points): 13 s on 4 vCPUs (AMD EPYC).", "Together these used 50 vCPU-minutes."]}}